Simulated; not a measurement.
{"formula": "BiCu3S3", "space_group": "P2_12_12_1", "property": "the optical frequencies, with the atoms that move in each", "method": {"name": "lattice dynamics at Γ, starting from the crystal as relaxed in OFR2", "program": "VASP 6.6.1", "run_in": "OFR2", "as_run": ["VASP calculated the vibrations at Γ from displacements in OFR2, for the relaxed crystal."], "in_general": "The harmonic frequencies at the zone centre of the primitive cell are calculated in the ground state's own method and magnetic order, for a metal or an insulator. They leave out the longitudinal shift, anharmonicity and the rest of the zone, so they can't show that a crystal is stable. Against 15 or more crystals' measurements, r²SCAN's and HSE06's highest frequency was typically 2 or 3% off, more if soft. Our DFT code gives the force constants, or VASP the forces on displaced atoms, from which our own scripts take them. The scripts impose the crystal's symmetry and the acoustic sum rule, and find the modes."}, "notes": ["VASP calculated the vibrations at Γ from displacements in OFR2, for the relaxed crystal."], "values": {"lowest_optical_vibration_at_Γ_in_cm⁻¹": 27, "highest_vibration_at_Γ_without_the_longitudinal_shift_in_cm⁻¹": 353}, "structure": {"cell": {"a": 6.599, "b": 7.446, "c": 10.528}, "sites": [["Bi", "4a", 0.1248, 0.1768, 0.261], ["Cu", "4a", 0.0254, 0.5501, 0.5448], ["Cu", "4a", 0.0504, 0.1904, 0.5985], ["Cu", "4a", 0.1215, 0.3679, 0.9184], ["S", "4a", 0.0959, 0.8059, 0.4252], ["S", "4a", 0.1097, 0.8229, 0.0674], ["S", "4a", 0.1232, 0.5511, 0.748]], "relaxed_in": "OFR2", "starting_structure": "a measured one from the Crystallography Open Database"}, "notes_on_the_results": {"notes": ["Optical vibrations at Γ in cm⁻¹, each with the element that has the largest share of its kinetic energy: 27 (55% Bi), 36 (54% Bi), 37 (76% Cu), 38 (88% Cu), 43 (46% Bi), 45 (79% Bi), 45 (64% Bi), 46 (82% Bi), 48 (50% Cu), 51 (44% Bi), 52 (56% Bi), 57 (62% Cu), 59 (76% Cu), 60 (68% Cu), 61 (88% Cu), 61 (68% Cu), 62 (67% Cu), 63 (81% Cu), 64 (74% Cu), 66 (73% Cu), 66 (66% Cu), 68 (76% Cu), 69 (45% Cu), 70 (72% Bi), 75 (76% Cu), 78 (62% Cu), 79 (64% Cu), 83 (75% Cu), 86 (77% Cu), 87 (76% Cu), 90 (87% Cu), 98 (86% Cu), 101 (83% Cu), 101 (79% Cu), 106 (82% Cu), 117 (71% Cu), 121 (61% Cu), 126 (71% Cu), 133 (85% Cu), 139 (84% Cu), 139 (85% Cu), 146 (81% Cu), 152 (77% Cu), 156 (80% Cu), 157 (77% Cu), 212 (81% S), 214 (77% S), 214 (67% S), 215 (72% S), 226 (76% S), 229 (65% S), 230 (66% S), 232 (69% S), 236 (82% S), 240 (76% S), 248 (82% S), 249 (72% S), 259 (87% S), 260 (84% S), 265 (78% S), 265 (83% S), 270 (90% S), 272 (86% S), 275 (91% S), 284 (86% S), 290 (92% S), 291 (88% S), 302 (91% S), 309 (81% S), 311 (91% S), 312 (81% S), 319 (89% S), 319 (86% S), 320 (82% S), 320 (89% S), 332 (87% S), 334 (92% S), 348 (85% S), 349 (85% S), 349 (86% S), 353 (82% S). In a polar crystal these are the transverse frequencies.", "Each element's frequency in cm⁻¹, if one of its atoms moved in every primitive cell, all in step, with the other atoms held, as a root mean square over sites and directions: Bi 92, Cu 137 and S 261. The root mean square of all the frequencies at Γ, with the three acoustic ones as zero, is 196 cm⁻¹."]}, "run_times": {"this_calculation": ["VASP, OFR2 forces in one displaced cell for Γ phonons, 42 runs (28 atoms, 48 k-points): 8.4 to 26 min each on 16 vCPUs, summing to 11 h."]}}